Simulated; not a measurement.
{"formula": "Ba4Au3", "space_group": "C2/m", "property": "Bader charges", "method": {"name": "r²SCAN, with Bader's analysis of the density", "program": "our DFT code", "known_error": "In our tests on over 100 crystals, our DFT code's and VASP's mean charges of an element differed by 0.01 e in the median, and by about 0.3 e at most, in perchlorates, where our DFT code's match a calculation with all the electrons."}, "notes": ["Sites are numbered by element in the order of the structure's list, and are given only where an element's atoms differ by 0.05 e or more.", "A Bader charge is not an oxidation state: in a salt it's usually smaller, and in an alloy it also counts how the atoms share the space.", "Our own script averages the atoms' charges, and gives any maximum of the density on a bond between two like atoms of a non-metal or metalloid to those atoms.", "Electrons between the atoms, as in an electride, count as an atom's unless the density has a maximum there.", "The values leave out spin–orbit coupling."], "values": {"mean_charges_e": {"Ba": 1.09, "Au": -1.45}, "charges_of_unlike_sites_e": {"Ba1": 1.02, "Ba2": 1.16}, "mean_basin_volumes_Å3": {"Ba": 38.8, "Au": 47.2}}, "structure": {"cell": {"a": 17.268, "b": 4.778, "c": 8.174, "beta": 118.41}, "sites": [["Ba", "4i", 0.131, 0, 0.4592], ["Ba", "4i", 0.3729, 0, 0.0338], ["Au", "2a", 0, 0, 0], ["Au", "4i", 0.2534, 0, 0.2525]], "relaxed_in": "r²SCAN", "starting_structure": "a calculated one from the Alexandria database"}, "ground_state": {"method": "r²SCAN", "program": "our DFT code", "energy_above_hull_meV_per_atom": 23, "magnetic_order": "none"}, "run_times": {"this_property": ["Our DFT code, r²SCAN single point with Bader charges (7 atoms, 288 k-points): 12 s on 16 vCPUs (AMD EPYC)."]}}